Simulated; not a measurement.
{"formula": "Zn2PN3", "space_group": "Cmc2_1", "property": "an insulator's optical gap, which is its quasiparticle gap less the exciton's binding", "method": {"name": "G₀W₀ with the Wannier–Mott model, starting from the crystal as relaxed in r²SCAN", "program": "dft", "as_run": ["Optical gap by G₀W₀, with the Wannier–Mott model in place of the Bethe–Salpeter equation, in the DFT code, from r²SCAN's states on its structure from r²SCAN. Spin–orbit coupling, phonons and the ions' screening are left out. G₀W₀'s gap includes the effect of the self-energy's off-diagonal terms."], "by_quantity": ["optical gap: G₀W₀ and the Wannier–Mott model, for the lowest exciton, which may be dark or indirect; estimated for the indirect exciton, with the direct one at 5.26 eV, and with the binding by the Wannier–Mott model"], "in_general": "The lowest singlet exciton's binding energy is taken off G₀W₀'s gap from r²SCAN. Spin–orbit coupling, phonons and the ions' screening are left out. The result missed 45 measured optical gaps above 3 eV by 0.4 eV on average, against HSE06's 0.8. It averaged 0.3 eV too low above 5 eV. Those tests extrapolated the basis, where this calculation takes the DFT code's correction for it, and their errors needn't hold where compact d or f levels form a band edge. None of these tests had the self-energy's off-diagonal terms. The DFT code calculates the quasiparticle levels and solves the equation. Our own scripts extrapolate both in k-points, apply the DFT code's correction for the incomplete basis and the effect of its off-diagonal terms, subtract the binding from the gap, and use the Wannier–Mott formula for an exciton that is too wide.", "caveats": ["No parameter was fitted to measurement, but r²SCAN is G₀W₀'s usual start here because it came nearest to measured gaps in tests, which may have included this crystal."]}, "caution": "Some of these results are doubtful; see the notes after them.", "values": {"optical_gap_by_G₀W₀_and_the_Wannier–Mott_model_in_eV": "4.42 (estimated for the indirect exciton, with the direct one at 5.26 eV, and with the binding by the Wannier–Mott model)", "energy_of_the_lowest_direct_exciton_by_G₀W₀_and_the_Wannier–Mott_model_in_eV": 5.26, "excess_of_the_least_direct_gap_over_the_band_gap_by_G₀W₀_before_the_exciton_in_eV": 0.84, "binding_energy_of_the_exciton_that_the_optical_gap_counts_in_eV": "0.14 (by the Wannier–Mott model)", "band_gap_by_G₀W₀_before_the_exciton_in_eV": 4.56, "is_found_to_have_a_dark_or_weak_lowest_exciton_with_no_bright_line_within_0.4_eV_(counted_as_no_if_its_brightness_isn't_calculated)": false}, "structure": {"cell": {"a": 9.329, "b": 5.448, "c": 4.931}, "sites": [["Zn", "8b", 0.165, 0.1593, 0], ["P", "4a", 0, 0.3401, 0.4871], ["N", "4a", 0, 0.3811, 0.8335], ["N", "8b", 0.1445, 0.1958, 0.4043]], "relaxed_in": "r²SCAN", "starting_structure": "a calculated one from the Materials Project"}, "notes_on_the_results": {"notes": ["Optical gap by G₀W₀, with the Wannier–Mott model in place of the Bethe–Salpeter equation, in the DFT code, from r²SCAN's states on its structure from r²SCAN. Spin–orbit coupling, phonons and the ions' screening are left out. G₀W₀'s gap includes the effect of the self-energy's off-diagonal terms.", "Band gap by G₀W₀: 4.56 eV, indirect, from a point near k = (1, 0.32, 0) to Γ. The least direct gap is 5.40 eV, at Γ. Here k is in the reciprocal axes of the conventional cell. The band gap includes +0.29 eV from the DFT code's correction for its incomplete basis, and −0.06 eV from the self-energy's off-diagonal terms, which let the bands mix. The exciton's binding energy is calculated without either.", "The exciton is too wide for the equation's k-meshes, so its binding there isn't settled. The Wannier–Mott model stands in, with r²SCAN's masses and an electronic permittivity of 5.03 by perturbation theory. It gives a binding energy of 0.14 eV. The exciton's brightness isn't calculated.", "Optical gap: 4.42 eV, with a numerical error of about 0.26 eV. That error's share from the basis isn't measured for this crystal, but is taken as 40% of G₀W₀'s correction for it, and at least 0.25 eV. The optical gap is an estimate of the indirect exciton's energy. Only the direct exciton is calculated, which lies at 5.26 eV, and the indirect one is taken to be bound as strongly. Light makes an indirect exciton only with a phonon, so absorption begins weakly.", "Where r²SCAN mixes Zn's filled 3d levels into the valence top, the off-diagonal terms can undo part of that and raise the top, though no second code has checked by how much. Any remark on the bands' order is for the states before they mix.", "The compact d levels of Zn converge very slowly with the basis in GW, so where they form a band edge, the gap rests on the DFT code's correction for that basis, and may be off by a few tenths of an eV. But its accuracy isn't established for Zn, where the error may be larger.", "The self-energy's off-diagonal terms, which G₀W₀ usually leaves out, are included here. They change its band gap by −0.06 eV, and that figure may be off by an amount that isn't measured for this crystal."], "on_the_method": {"caveats": ["The exciton is too wide for the equation's k-meshes, so its binding there isn't settled. The Wannier–Mott model stands in, with r²SCAN's masses and an electronic permittivity of 5.03 by perturbation theory. It gives a binding energy of 0.14 eV.", "The optical gap is an estimate of the indirect exciton's energy.", "The compact d levels of Zn converge very slowly with the basis in GW, so where they form a band edge, the gap rests on the DFT code's correction for that basis, and may be off by a few tenths of an eV. But its accuracy isn't established for Zn, where the error may be larger.", "The self-energy's off-diagonal terms, which G₀W₀ usually leaves out, are included here. They change its band gap by −0.06 eV, and that figure may be off by an amount that isn't measured for this crystal."], "uncertainty_of_the_calculation": {"optical gap": "0.26 eV"}}}, "run_times": {"this_calculation": ["G₀W₀@r²SCAN quasiparticle energies with their ground state, 2 runs (12 atoms, 329 bands, 100 eV screening cutoff): 14 s (32 k-points) and 28 s (64 k-points) on 4 vCPUs (AMD EPYC).", "G₀W₀@r²SCAN quasiparticle energies without the basis correction, with their ground state (12 atoms, 64 k-points, 329 bands, 100 eV screening cutoff): 63 s on 4 vCPUs (Intel Xeon).", "G₀W₀@r²SCAN quasiparticle energies with the basis correction, with their ground state (12 atoms, 64 k-points, 226 bands, 100 eV screening cutoff): 68 s on 4 vCPUs (Intel Xeon).", "G₀W₀@r²SCAN quasiparticle energies with the basis correction and off-diagonal terms, with their ground state (12 atoms, 64 k-points, 226 bands, 100 eV screening cutoff): 4.6 min on 4 vCPUs (Intel Xeon).", "r²SCAN single point with band energies, 3 runs (12 atoms): from 7 s (72 k-points, bands at 13 k-points) to 41 s (300 k-points, bands at 53 k-points) on 4 vCPUs, summing to 66 s.", "r²SCAN DFPT permittivity and Born charges with their ground state (12 atoms, 90 k-points, 6×6×6 k-mesh for the field's response in a reduced basis, 1,920-point k-mesh for the sum of the electric susceptibility): 77 s on 16 vCPUs (AMD EPYC).", "BSE@r²SCAN singlet and triplet excitons with their ground state and RPA screening, 4 runs (12 atoms, 5 valence and 2 conduction bands, 101 empty bands in the screening, 50 eV screening cutoff): from 17 s (4×4×4 k-mesh) to 5.8 min (6×6×6 k-mesh) on 16 vCPUs (AMD EPYC), summing to 12 min.", "Together these used 4.2 vCPU-hours."]}}